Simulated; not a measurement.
{"formula": "Sr2(NO3)(OH)3", "space_group": "P-62m", "property": "point defect", "of": {"defect": "Y on Sr's site"}, "method": {"name": "HSE06 supercell at one k-point, with the atoms held where r²SCAN left them after a search in PBEsol, and corrected for its size", "program": "VASP 6.6.1, with our DFT code for the band gap and the permittivities, and pydefect 0.10.1 for the correction"}, "notes": ["Charges from +1 to −1 were calculated, in a supercell of 72 atoms whose images lie 9.7 Å apart. There, at one mean-value k-point, away from Γ, VASP relaxed ten defect structures with PBEsol, and then, with r²SCAN, the best at each charge that the defect held. A relaxation stops, often at its first step in the second functional, once it is predicted to gain under 4 meV more in the first or 8 meV in the second, and that gain is counted. One that runs out of steps may have up to 50 meV left. The size correction (after Kumagai and Oba) uses a static permittivity of 7.8 to 8.8 by axis.", "Only the nearest neighbours are listed, so longer bonds may be left out.", "The remaining notes are on the crystal's structure and ground state.", "The gap in r²SCAN is typically 20 to 30% too narrow, by our tests."], "caution": "Some of these results are doubtful; see the notes after them.", "values": {"host_band_gap_eV": 4.74, "stable_charges": [1, 0], "further_charges_may_be_stable": true, "transition_levels": [{"charges": "+1/0", "above_valence_band_eV": 4.09, "below_conduction_band_eV": 0.66}]}, "structure": {"cell": {"a": 6.596, "c": 3.555}, "sites": [["Sr", "2c", "1/3", "2/3", 0], ["N", "1a", 0, 0, 0], ["H", "3g", 0.3082, 0, 0.5], ["O", "3f", 0.8102, 0, 0], ["O", "3g", 0.4543, 0, 0.5]], "relaxed_in": "r²SCAN", "starting_structure": "a measured one from the Crystallography Open Database"}, "ground_state": {"method": "r²SCAN", "program": "our DFT code", "energy_above_hull_meV_per_atom": 0, "magnetic_order": "none"}, "notes_on_the_results": {"notes": ["VASP then ran HSE06 on two of the defect's structures and on the perfect cell, with the atoms held. Those are the states that were stable in r²SCAN or might become so, and the hybrid hasn't tested any other charge. The valence-band top is the perfect cell's highest level, moved by r²SCAN's step from its k-point to the true top, and the gap of 4.7 eV is HSE06's by our DFT code.", "As the Fermi level rises through the gap, the defect's charge goes from +1 to 0. (+1/0) lies 4.09 eV above the valence-band top and 0.66 eV below the conduction-band bottom. No negative state was found to be stable in the gap (but no starting structure put a second electron into the first one's distortion).", "Counting from the valence-band top, the study from r²SCAN's energies, in the same gap, has (+1/0) at 3.05 eV. That study's energy at a charge of 0 isn't plain r²SCAN's, whose self-interaction tends to spread a carrier. The trapped electron's energy is taken from its orbital, as calculated in the same structure without that carrier. Not all of that study's levels are settled.", "At a charge of +1, it has 9 O at 2.39 to 2.77 Å and 6 H at 2.76 Å, where Sr had 9 O at 2.62 to 2.80 Å and 6 H at 2.90 Å. At a charge of 0, with one unpaired electron and 47% of the atoms' spin on one N, it has 9 O at 2.38 to 2.86 Å and 6 H at 2.65 to 2.78 Å, where Sr had 9 O at 2.62 to 2.80 Å and 6 H at 2.90 Å.", "With self-interaction taken out, the study in r²SCAN traps an electron 1.69 eV from the conduction-band bottom, at a charge of 0. Methods can differ by half an eV or more on such a carrier, even on one structure.", "At a charge of −1 the extra electrons spread widely from each of the search's usual starting structures that settled in PBEsol, whose conduction band lies too low. So four distorted starting structures were relaxed again at a k-point where that band lies 0.13 eV higher. None gave a settled structure with those electrons localised in the gap. A DX centre isn't ruled out.", "HSE06 often makes so wide a gap too narrow, by a few tenths of an eV or, in the widest, by over 2 eV, so levels may lie further from one edge or both than is given, and one just inside the true gap may be missed."], "on_the_method": {"known_error": "Twenty donors' levels were 0.13 eV from measured ones on average, but the eight deeper than 0.1 eV were 0.3 off and the worst 1.2."}}, "run_times": {"this_property": ["Our DFT code, r²SCAN single point (12 atoms, 112 k-points): 6 s on 4 vCPUs (AMD EPYC).", "Our DFT code, HSE06 single point with band energies (12 atoms, 54 k-points, bands at 2 k-points): 23 s on 16 vCPUs (AMD EPYC).", "Our DFT code, r²SCAN single point with band energies (12 atoms, 200 k-points, bands at 4 k-points): 7 s on 4 vCPUs (AMD EPYC).", "Our DFT code, r²SCAN DFPT Γ-point phonons, permittivity and Born charges with their ground state (12 atoms, 112 k-points, further k-points of its own for the field's response): 17 s on 16 vCPUs (AMD EPYC).", "pydefect, finite-size charge corrections, 14 runs: 2 to 4 s each on 4 vCPUs, summing to 36 s.", "Its runs, timed or not, include those on the perfect crystal, and the semilocal search for the defect's structures."]}}